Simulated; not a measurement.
{"formula": "Eu2SiO4(CO3)", "space_group": "P-1", "property": "Mössbauer parameters", "of": {"nucleus": "151Eu"}, "method": {"name": "r²SCAN", "program": "dft", "known_error": "In our tests its isomer shifts missed 26 measured ones by 1.3 mm/s on average, of a range of 14."}, "notes": ["The parameters are for atoms at rest. Velocities are for the γ ray of 21.54 keV. The coupling is eQVzz, for the ground level's tabulated quadrupole moment Q of +903 mb (Stone, IAEA, INDC(NDS)-0833, 2021). A site's number counts its element's sites in the structure's order.", "The isomer shift is against EuF₃, from the density at the nucleus by a straight line that is fitted to the measured shifts of 26 sites. It spreads the shifts of Eu(II) about half as widely again as they are measured. For Eu(III) it has held only in oxides and a fluoride. Beside Cl and Br, r²SCAN left that ion partly divalent, and its shift 4 mm/s too low. We haven't compared this nucleus's calculated couplings with measured ones.", "Spin–orbit coupling is left out, which can move the gradients at and beside Eu. In our tests it moved some heavy elements' by next to nothing, and Bi's in Bi₂Se₃ by over half.", "The gradients are those of the magnetic state, whose order, uneven filling of the orbitals or slight distortion can give a site a gradient or an asymmetry that the structure's symmetry forbids.", "The line was fitted to shifts from −13.6 to +0.8 mm/s, so one outside that range may be further off.", "The remaining notes are on the crystal's structure and ground state.", "r²SCAN puts Eu's filled 4f levels too high, which narrows the gap of a compound of divalent Eu or closes it, and its volume can be 5% too small. It also binds trivalent Eu too weakly, by about 0.6 eV for each Eu atom beyond its usual error, in our test against measurement.", "Beside the open 4f shell of trivalent Ce, Eu or Yb, the gap in r²SCAN usually opens at the 4f levels, and was 4 to 8 times too narrow in our tests on five oxides.", "r²SCAN can choose the wrong magnetic order, or give one to a crystal that really has none."], "caution": "The crystal's structure or ground state is in some doubt; see the notes after the results.", "values": {"sites": {"Eu1": {"isomer_shift_mm_per_s": 0.9, "quadrupole_coupling_mm_per_s": null}, "Eu2": {"isomer_shift_mm_per_s": 0.9, "quadrupole_coupling_mm_per_s": null}}, "mean_isomer_shift_mm_per_s": 0.9}, "structure": {"cell": {"a": 6.561, "b": 6.647, "c": 6.797, "alpha": 94.69, "beta": 116.81, "gamma": 91.89}, "sites": [["Eu", "2i", 0.2264, 0.3503, 0.301], ["Eu", "2i", 0.2478, 0.0905, 0.7953], ["Si", "2i", 0.2436, 0.8487, 0.2651], ["C", "2i", 0.3124, 0.593, 0.7666], ["O", "2i", 0.0044, 0.2604, 0.9193], ["O", "2i", 0.1676, 0.7226, 0.7523], ["O", "2i", 0.1669, 0.0214, 0.4036], ["O", "2i", 0.235, 0.414, 0.6633], ["O", "2i", 0.3875, 0.6798, 0.4185], ["O", "2i", 0.3812, 0.9674, 0.1558], ["O", "2i", 0.4731, 0.3594, 0.1222]], "relaxed_in": "r²SCAN", "starting_structure": "a guess, made by putting other elements into another crystal's structure, and relaxing or resizing it with learned potentials"}, "ground_state": {"method": "r²SCAN", "program": "dft", "energy_above_hull_meV_per_atom": 0, "magnetic_order": "ferromagnetic"}, "notes_on_the_results": {"notes": ["At Eu1 the calculation gives a quadrupole coupling eQVzz of +24.58 mm/s, from Vzz = +19.6 at 54° to its shortest bond (to O) and η = 0.67, with Vzz in 10²¹ V/m².", "At Eu2 the calculation gives a quadrupole coupling eQVzz of −5.48 mm/s, from Vzz = −4.36 towards a neighbouring O and η = 0.45, with Vzz in 10²¹ V/m².", "No quadrupole coupling is given as a value, since the f shell isn't half full, and this calculation can't be relied on for which of its orbitals are filled.", "No hyperfine field is given, since in our tests at Eu and Gd its contact part was 3 to 8 times the whole measured field.", "The remaining notes are on the crystal's structure and ground state.", "Its Eu has a moment of about 6 μB, which marks it as trivalent, or nearly so. The real trivalent ion has no moment in its ground state, since its orbital moment, which is left out here, cancels its spin. r²SCAN also puts its one empty majority-spin 4f level at or just above the Fermi level, which closes any real gap or makes it far too narrow."]}, "run_times": {"this_property": ["r²SCAN single point with electric field gradients (22 atoms, 168 k-points, spin-polarised): 4.5 min on 16 vCPUs (Intel Xeon)."]}}